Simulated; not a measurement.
{"formula": "K2CuCl3", "space_group": "Pnma", "property": "band gap under pressure", "method": {"name": "r²SCAN+rVV10, from cells of slightly less and more volume with the shape and atoms relaxed, at 0 K", "program": "dft", "known_error": "In our tests of r²SCAN on nine mostly stiff crystals without moments, the gap's dE/d ln V was on average 1.0 eV from the measured one and its dE/dP 7 meV per GPa, though a soft crystal's error per GPa can be many times that."}, "notes": ["The remaining notes are on the crystal's structure and ground state.", "r²SCAN+rVV10 puts Cu's and Ag's filled d levels too high, so such a compound's gap is typically 1 to 2 eV too narrow, and can close."], "caution": "Some of these results are doubtful; see the notes after them.", "structure": {"cell": {"a": 11.866, "b": 4.058, "c": 12.431}, "sites": [["K", "4c", 0.0133, 0.25, 0.1746], ["K", "4c", 0.174, 0.25, 0.5189], ["Cu", "4c", 0.2546, 0.25, 0.8014], ["Cl", "4c", 0.1346, 0.25, 0.9484], ["Cl", "4c", 0.2769, 0.25, 0.2107], ["Cl", "4c", 0.4405, 0.25, 0.8604]], "relaxed_in": "r²SCAN+rVV10", "starting_structure": "a calculated one from the Materials Project"}, "values": {"gap_slope_with_pressure_meV_per_GPa": 140, "gap_slope_with_log_volume_eV": -3.55, "least_direct_gap_slope_with_log_volume_eV": null, "hydrostatic_bulk_modulus_GPa": 25.3}, "ground_state": {"method": "r²SCAN+rVV10", "program": "dft", "energy_above_hull_meV_per_atom": 0, "band_gap_eV": 2.62, "magnetic_order": "none"}, "notes_on_the_results": {"notes": ["With 2% less and more volume (steps of 0.02 in ln V), and the shape and atoms relaxed, the pressure changes by +0.54 and −0.48 GPa, which is a bulk modulus of 25.3 GPa. Each 1% of volume changes a by 0.40%, b by 0.34% and c by 0.26%.", "The r²SCAN+rVV10 gap changes by +69 meV when squeezed and by −73 meV when stretched, so dE/d ln V is −3.55 eV and dE/dP is 140.4 meV per GPa.", "The least direct gap changes by +63 meV when squeezed and by −73 meV when stretched. Those make no single slope. The squeezed side alone gives a dE/d ln V of −3.15 eV and the stretched side −3.63, and neither counts as a result."]}, "run_times": {"this_property": ["r²SCAN+rVV10 relaxation in a fixed cell, 6 runs (24 atoms, 84 k-points): from 15 s (1 step) to 35 s (4 steps) on 16 vCPUs (AMD EPYC), summing to 2.5 min.", "r²SCAN+rVV10 single point with band energies, 3 runs (24 atoms, 20 k-points): from 10 s (bands at 15 k-points) to 11 s (bands at 16 k-points) on 16 vCPUs (AMD EPYC), summing to 32 s.", "Together these used 49 vCPU-minutes."]}}